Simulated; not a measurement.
{"formula": "FeNbMo2Se8", "space_group": "Pmm2", "property": "orbital make-up of the electronic states", "method": {"name": "r²SCAN+rVV10, with Löwdin's projections of the states", "program": "our DFT code", "known_error": "In our tests on 61 crystals, our DFT code and VASP agreed within 0.05 eV on a centre and 1 point on a share nine times in ten, but another choice of orbitals often changes a share by 10 to 60% of itself, and typically moves a centre by 0.1 eV, or by 0.3 for an early metal's d and 0.7 for a metal's p."}, "notes": ["Our DFT code projects the states on free atoms' orbitals, made orthogonal by Löwdin's method, and our own script averages over energy, so counts and shares are approximate.", "A shell's centre is the mean energy of the middle 80% of its filled states, over all its element's atoms, and its marks are the means around their 10% and 90% points. Its count includes its share of the bonds, so a formally empty shell has one too.", "Energies are from the Fermi level, and states are counted down to −12 eV, or −17 for Nb 4d, Mo 4d and Se 4p. A shell may have gaps between its marks, so its centre is a mean and needn't be a level. Weight in a distant band can pull a mark far out, and the centre too.", "Densities of states are of both spins, and are converged to about 5%, except beside narrow peaks and in dips. Those at the Fermi level are averaged over about 0.1 eV, so beside a steep edge they take in its tail.", "The rest of the states lies in shells that aren't named, such as most elements' outer s, or in no orbital, as between the atoms. Most metals' empty p shells aren't projected on, so their neighbours' counts and shares take in part of that weight.", "These states are calculated without spin–orbit coupling, which would split Se 4p.", "The remaining notes are on the crystal's structure and ground state.", "Without a U, r²SCAN+rVV10 can turn an insulating sulfide or selenide with moments into a metal, as r²SCAN did GaV₄S₈ in our tests, though most such metals had no gap in HSE06 either.", "r²SCAN+rVV10 can give a metal moments that are too large, or that the real one lacks, and can choose the wrong order."], "caution": "The crystal's structure or ground state is in some doubt; see the notes after the results.", "structure": {"cell": {"a": 3.352, "b": 12.948, "c": 5.73}, "sites": [["Fe", "1a", 0, 0, 0], ["Nb", "1c", 0.5, 0, 0.4944], ["Mo", "1b", 0, 0.5, 0.3216], ["Mo", "1d", 0.5, 0.5, 0.8217], ["Se", "2g", 0, 0.128, 0.3184], ["Se", "2g", 0, 0.3727, 0.9872], ["Se", "2h", 0.5, 0.1192, 0.8472], ["Se", "2h", 0.5, 0.3725, 0.4879]], "relaxed_in": "r²SCAN+rVV10", "starting_structure": "a calculated one, made by putting other elements into a structure from the Materials Project or the Crystallography Open Database and relaxing it with the learned potential PET-OMat"}, "values": {"filled_shells": {"Fe 3d": {"electrons_per_atom": 6.7, "centre_eV": -2.52, "lower_mark_eV": -4.6, "upper_mark_eV": -0.6}, "Nb 4d": {"electrons_per_atom": 4.1, "centre_eV": null, "lower_mark_eV": null, "upper_mark_eV": -0.7}, "Mo 4d": {"electrons_per_atom": 5.2, "centre_eV": -3.05, "lower_mark_eV": null, "upper_mark_eV": -0.9}, "Se 4p": {"electrons_per_atom": 4.2, "centre_eV": -3.52, "lower_mark_eV": -5.7, "upper_mark_eV": -1.4}}, "states_at_the_fermi_level_per_eV_per_atom": 0.14, "mean_states_per_eV_per_atom_in_ranges_from_the_fermi_level": {"−1.5 to 0 eV": 0.51, "−0.3 to 0 eV": 0.15, "0 to 0.3 eV": 0.15, "0 to 1.5 eV": 0.42}, "shares_at_the_fermi_level_percent": {"Se 4p": 56, "Fe 3d": 31, "Mo 4d": 5, "Nb 4d": 4, "the rest": 4}, "states_at_the_fermi_level_per_eV_per_atom_of_its_element": {"Fe 3d": 0.52, "Nb 4d": 0.064, "Mo 4d": 0.043, "Se 4p": 0.12}}, "ground_state": {"method": "r²SCAN+rVV10", "program": "our DFT code", "energy_above_hull_meV_per_atom": 46, "magnetic_order": "ferromagnetic", "kind_of_order_is_decided_in_this_method": false}, "notes_on_the_results": {"notes": ["Part of Nb 4d lies far down, among the s bands, which pull its lower mark down to −9.1 eV, and can pull its centre too, which comes out at −3.19 eV, so neither is given as a value.", "Part of Mo 4d lies far down, among the s bands, which pull its lower mark down to −7.5 eV, so that isn't given as a value.", "Within 1.5 eV of the Fermi level the density of states, per eV and atom and averaged over about 0.1 eV, is highest (1.23) at the upper end of that range. Within 1.5 eV of the Fermi level it is lowest (0.088) at +0.35 eV.", "The remaining notes are on the crystal's structure and ground state.", "The magnetic order is undecided, since the lowest states are too close to rank with confidence."]}, "run_times": {"this_property": ["Our DFT code, r²SCAN+rVV10 single point with density of states (12 atoms, 198 k-points, 1,200-point k-mesh for the density of states, spin-polarised): 3.0 min on 16 vCPUs (AMD EPYC)."]}}